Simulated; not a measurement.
{"formula": "NaNbO2F2", "space_group": "P2_1/c", "property": "surface energy and band edges", "of": {"face": "(0 0 1)", "termination": "O, with NaF at 1.32 Å beneath it as cut"}, "method": {"name": "r²SCAN on a slab, with HSE06 for the band edges that are marked so", "program": "dft", "known_error": "In our tests on ten faces, ionisation energies were on average 0.4 eV off in HSE06 and 0.8 in r²SCAN, and up to 1.1 and 1.7 too low (MgO), and seven faces' affinities 0.3 and 0.4 eV off on average, and up to 0.9 and 1.2; the surface energy is untested."}, "notes": ["The cut isn't flat, but goes round some atoms.", "The cut breaks 9.4 Na–F (2.25 to 2.87 Å), 4.7 Na–O (2.45 Å) and 4.7 Nb–O (2.15 Å) bonds per nm², for the two new faces together.", "The slab is bare and stoichiometric. A learned potential (PET-OMat) chose its cut and starting positions, from which r²SCAN relaxed it, with its middle held. A reconstruction may have been missed.", "The remaining notes are on the crystal's structure and ground state.", "In a wide-gap oxide of Ti, V, Nb, Ta, Mo or W, the gap in r²SCAN is typically 0 to 15% below the measured edge of absorption, by our tests."], "caution": "Some of these results are doubtful; see the notes after them.", "values": {"surface_energy_J_per_m2": 0.65, "ionisation_energy_eV": 8.16, "electron_affinity_eV": 4.26, "ionisation_energy_hse06_eV": 8.97, "electron_affinity_hse06_eV": 3.99, "gap_at_face_eV": 3.9, "tensile_surface_stress_averaged_over_directions_N_per_m": 0.3, "outer_atoms_move_out_from_slab_middle_A": {"O": 0.07}}, "structure": {"cell": {"a": 7.939, "b": 5.383, "c": 7.599, "beta": 101.64}, "sites": [["Na", "4e", 0.1444, 0.2239, 0.3748], ["Nb", "4e", 0.3447, 0.7309, 0.1789], ["O", "4e", 0.3224, 0.648, 0.9435], ["O", "4e", 0.4549, 0.0671, 0.7906], ["F", "4e", 0.1198, 0.5576, 0.1886], ["F", "4e", 0.1903, 0.0267, 0.1176]], "relaxed_in": "r²SCAN", "starting_structure": "a calculated one from the Materials Project", "slab": {"atoms": 72, "thickness_A": 22.3, "surface_cell": {"a": 5.38, "b": 7.94, "gamma": 90.0}}}, "ground_state": {"method": "r²SCAN", "program": "dft", "energy_above_hull_meV_per_atom": 0, "magnetic_order": "none"}, "notes_on_the_results": {"notes": ["The surface stress isn't converged with thickness: a thinner slab gives 0.6 N/m."]}, "run_times": {"this_property": ["The learned potential PET-OMat, first guess at the structure, which DFT may not use (24 atoms): 12 s on 4 vCPUs (AMD EPYC).", "The learned potential PET-OMat, screening and relaxations of candidate slabs, 4 runs: from 2.6 min (at most 128 atoms, 1 face) to 12 min (at most 128 atoms, 14 faces) on 16 vCPUs (AMD EPYC), summing to 22 min.", "r²SCAN relaxation in a fixed cell, 6 runs (cell with vacuum): from 22 s (72 atoms, 9 k-points, 6 steps) to 43 s (72 atoms, 6 k-points, 7 steps) on 16 vCPUs (AMD EPYC), summing to 3.2 min.", "r²SCAN single point, 8 runs (cell with vacuum): from 11 s (48 atoms, 6 k-points) to 27 s (72 atoms, 12 k-points) on 16 vCPUs (AMD EPYC), summing to 2.6 min.", "r²SCAN single point, 4 runs: from 15 s (24 atoms, 48 k-points) to 38 s (48 atoms, 6 k-points, cell with vacuum) on 4 vCPUs (AMD EPYC), summing to 83 s.", "r²SCAN single point with band energies, 3 runs (72 atoms, 12 k-points, cell with vacuum): from 47 s to 79 s (both of those: bands at 22 k-points) on 16 vCPUs (AMD EPYC), summing to 2.9 min.", "r²SCAN single point with band energies, 2 runs (24 atoms, bands at 1 k-point): 9 s (18 k-points) and 11 s (24 k-points) on 4 vCPUs (AMD EPYC).", "HSE06 single point with band energies (24 atoms, 18 k-points, bands at 4 k-points): 11 s on 16 vCPUs (AMD EPYC).", "HSE06 single point, 3 runs (48 atoms, 6 k-points, cell with vacuum): 52 to 89 s each on 16 vCPUs (AMD EPYC), summing to 3.3 min.", "Together these used 9.3 vCPU-hours.", "These runs were for 3 cuts of its faces together."]}}